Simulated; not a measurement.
{"formula": "C11H10O5", "space_group": "P2_1", "property": "electric field gradients and quadrupole couplings", "method": {"name": "r²SCAN+rVV10", "program": "dft", "known_error": "In our tests on 74 crystals, 83 quadrupole couplings of various elements lay typically 10% from the measured ones, and within 25% four times in five, though small ones can be far off."}, "notes": ["The gradients are for atoms at rest. Vzz is the tensor's principal value of largest size. A coupling is the size of eQVzz/h, for the isotope's tabulated quadrupole moment Q (Stone, IAEA, INDC(NDS)-0833, 2021). A site's number counts its element's sites in the structure's order.", "Our tests had no ²H. Where water or a CH₃, NH₃ or NH₄ group turns, a measured coupling is an average, and can be far smaller.", "The remaining notes are on the crystal's structure and ground state.", "In a crystal of molecules, the gap in r²SCAN+rVV10 was typically 35 to 45% narrower than by G₀W₀ in our tests."], "caution": "Some of these results are doubtful; see the notes after them.", "values": {"sites": {"C1": {"Vzz_1e21_V_per_m2": 2.18, "asymmetry": 0.36}, "C2": {"Vzz_1e21_V_per_m2": 4.06, "asymmetry": 0.15}, "C3": {"Vzz_1e21_V_per_m2": -3.76, "asymmetry": 0.47}, "C4": {"Vzz_1e21_V_per_m2": -1.19, "asymmetry": 0.93}, "C5": {"Vzz_1e21_V_per_m2": 3.43, "asymmetry": 0.95}, "C6": {"Vzz_1e21_V_per_m2": -0.81, "asymmetry": 0.3}, "C7": {"Vzz_1e21_V_per_m2": 3.6, "asymmetry": 0.08}, "C8": {"Vzz_1e21_V_per_m2": 3.34, "asymmetry": 0.88}, "C9": {"Vzz_1e21_V_per_m2": 5.36, "asymmetry": 0.15}, "C10": {"Vzz_1e21_V_per_m2": 1.01, "asymmetry": 0.89}, "C11": {"Vzz_1e21_V_per_m2": 0.81, "asymmetry": 0.1}, "H1": {"Vzz_1e21_V_per_m2": 2.84, "asymmetry": 0.02, "isotope": "2H", "quadrupole_coupling_size_MHz": 0.196, "highest_NQR_line_MHz": 0.148}, "H2": {"Vzz_1e21_V_per_m2": 2.78, "asymmetry": 0.06, "isotope": "2H", "quadrupole_coupling_size_MHz": 0.192, "highest_NQR_line_MHz": 0.147}, "H3": {"Vzz_1e21_V_per_m2": 3.12, "asymmetry": 0.1, "isotope": "2H", "quadrupole_coupling_size_MHz": 0.215, "highest_NQR_line_MHz": 0.167}, "H4": {"Vzz_1e21_V_per_m2": 2.57, "asymmetry": 0.07, "isotope": "2H", "quadrupole_coupling_size_MHz": 0.177, "highest_NQR_line_MHz": 0.136}, "H5": {"Vzz_1e21_V_per_m2": 3.03, "asymmetry": 0.12, "isotope": "2H", "quadrupole_coupling_size_MHz": 0.209, "highest_NQR_line_MHz": 0.163}, "H6": {"Vzz_1e21_V_per_m2": 2.76, "asymmetry": 0.04, "isotope": "2H", "quadrupole_coupling_size_MHz": 0.191, "highest_NQR_line_MHz": 0.145}, "H7": {"Vzz_1e21_V_per_m2": 2.8, "asymmetry": 0.03, "isotope": "2H", "quadrupole_coupling_size_MHz": 0.193, "highest_NQR_line_MHz": 0.147}, "H8": {"Vzz_1e21_V_per_m2": 2.81, "asymmetry": 0.03, "isotope": "2H", "quadrupole_coupling_size_MHz": 0.194, "highest_NQR_line_MHz": 0.147}, "H9": {"Vzz_1e21_V_per_m2": 2.78, "asymmetry": 0.04, "isotope": "2H", "quadrupole_coupling_size_MHz": 0.192, "highest_NQR_line_MHz": 0.146}, "H10": {"Vzz_1e21_V_per_m2": 2.66, "asymmetry": 0.03, "isotope": "2H", "quadrupole_coupling_size_MHz": 0.184, "highest_NQR_line_MHz": 0.139}, "O1": {"Vzz_1e21_V_per_m2": 13.8, "asymmetry": 0.42, "Vzz_axis": "along b", "isotope": "17O", "quadrupole_coupling_size_MHz": 8.52, "highest_NQR_line_MHz": 2.47}, "O2": {"Vzz_1e21_V_per_m2": -14.3, "asymmetry": 0.19, "Vzz_axis": "at 89° to its shortest bond (to C)", "isotope": "17O", "quadrupole_coupling_size_MHz": 8.83, "highest_NQR_line_MHz": 2.63}, "O3": {"Vzz_1e21_V_per_m2": -13.1, "asymmetry": 0.48, "Vzz_axis": "at 89° to its shortest bond (to C)", "isotope": "17O", "quadrupole_coupling_size_MHz": 8.11, "highest_NQR_line_MHz": 2.34}, "O4": {"Vzz_1e21_V_per_m2": 13.1, "asymmetry": 0.3, "Vzz_axis": "at 44° to the line to its nearest atom, an H", "isotope": "17O", "quadrupole_coupling_size_MHz": 8.09, "highest_NQR_line_MHz": 2.39}, "O5": {"Vzz_1e21_V_per_m2": 14.5, "asymmetry": 0.47, "Vzz_axis": "at 30° to its shortest bond (to C)", "isotope": "17O", "quadrupole_coupling_size_MHz": 8.95, "highest_NQR_line_MHz": 2.58}}}, "structure": {"cell": {"a": 7.041, "b": 9.025, "c": 7.296, "beta": 99.95}, "sites": [["C", "2a", 0.0217, 0, 0.168], ["C", "2a", 0.0626, 0.145, 0.2151], ["C", "2a", 0.1002, 0.8877, 0.2897], ["C", "2a", 0.1763, 0.1865, 0.3853], ["C", "2a", 0.2152, 0.3471, 0.4068], ["C", "2a", 0.2083, 0.9264, 0.4655], ["C", "2a", 0.2443, 0.0761, 0.5157], ["C", "2a", 0.2961, 0.8079, 0.5879], ["C", "2a", 0.332, 0.9803, 0.8394], ["C", "2a", 0.3571, 0.104, 0.7069], ["C", "2a", 0.4636, 0.9918, 0.0244], ["H", "2a", 0.0087, 0.2316, 0.1171], ["H", "2a", 0.0627, 0.4703, 0.9655], ["H", "2a", 0.1414, 0.6797, 0.3225], ["H", "2a", 0.1807, 0.9734, 0.8555], ["H", "2a", 0.3338, 0.4971, 0.5676], ["H", "2a", 0.3092, 0.2059, 0.764], ["H", "2a", 0.3861, 0.4922, -0.0051], ["H", "2a", 0.4409, 0.899, 0.1138], ["H", "2a", 0.4356, 0.0945, 0.0939], ["H", "2a", 0.5101, 0.1187, 0.6994], ["O", "2a", 0.0679, 0.7486, 0.2317], ["O", "2a", 0.1493, 0.4376, 0.2877], ["O", "2a", 0.3033, 0.6792, 0.5315], ["O", "2a", 0.3295, 0.3874, 0.5639], ["O", "2a", 0.376, 0.8366, 0.7612]], "relaxed_in": "r²SCAN+rVV10", "starting_structure": "a measured one from the Crystallography Open Database"}, "ground_state": {"method": "r²SCAN+rVV10", "program": "dft", "energy_above_hull_meV_per_atom": 176, "magnetic_order": "none"}, "notes_on_the_results": {"notes": ["By Löwdin's projections, O1's p orbital along the axis of Vzz holds 1.34 electrons, and the two across it 1.74 each on average; O2's p orbital along the axis of Vzz holds 1.82 electrons, and the two across it 1.49 each on average; O5's p orbital along the axis of Vzz holds 1.28 electrons, and the two across it 1.70 each on average. These counts move charge from anions to cations, so they compare only between sites with like neighbours, and to about 0.03 electron. In our tests such counts followed large changes of a gradient, but not always those of about 10%.", "Where the asymmetry is near 1, Vzz's sign and axis say little.", "The remaining notes are on the crystal's structure and ground state.", "Its volume ends 5% smaller than in the measured structure from which it began. The calculation leaves out thermal and zero-point expansion."]}, "run_times": {"this_property": ["r²SCAN+rVV10 single point with electric field gradients (52 atoms, 90 k-points): 30 s on 16 vCPUs (Intel Xeon).", "r²SCAN+rVV10 single point (52 atoms, 90 k-points): 68 s on 16 vCPUs (Intel Xeon).", "Together these used 26 vCPU-minutes."]}}